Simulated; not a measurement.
{"formula": "BaAg2SiS4", "space_group": "I222", "property": "surface energy and band edges", "of": {"face": "(0 1 1)", "termination": "half a plane of Ba, with S at 0.87 Å beneath it as cut"}, "method": {"name": "r²SCAN on a slab", "program": "dft"}, "notes": ["The cut leaves half of one plane on each side, and a face that ends in a whole plane can have very different values.", "The cut breaks 11.3 Ba–S (3.29 to 3.30 Å) and 5.6 Ag–S (2.77 Å) bonds per nm², for the two new faces together.", "The slab is bare and stoichiometric. A learned potential (PET-OMat) chose its cut and starting positions, from which r²SCAN relaxed it, with its middle held.", "The remaining notes are on the crystal's structure and ground state.", "r²SCAN puts Cu's and Ag's filled d levels too high, so such a compound's gap is typically 0.6 to 1.1 eV too narrow, and can close."], "caution": "Some of these results are doubtful; see the notes after them.", "values": {"surface_energy_J_per_m2": null, "ionisation_energy_eV": null, "electron_affinity_eV": null}, "structure": {"cell": {"a": 6.692, "b": 6.915, "c": 8.014}, "sites": [["Ag", "4i", 0, 0, 0.2962], ["Ba", "2b", 0.5, 0, 0], ["Si", "2d", 0, 0.5, 0], ["S", "8k", 0.1831, 0.3179, 0.151]], "relaxed_in": "r²SCAN", "starting_structure": "a calculated one, made by putting other elements into a structure from the Materials Project or the Crystallography Open Database and relaxing it with the learned potential PET-OMat", "slab": {"atoms": 64, "thickness_A": 20.9, "surface_cell": {"a": 6.69, "b": 10.59, "gamma": 90.0}}}, "ground_state": {"method": "r²SCAN", "program": "dft", "energy_above_hull_meV_per_atom": 0, "magnetic_order": "none"}, "notes_on_the_results": {"notes": ["More than 3.5 Å below the face, neighbouring atoms move 0.5 Å against each other as the slab relaxes, so it may no longer be a piece of this crystal. So its figures are unreliable, and none is given as a value."], "on_the_method": {"known_error": "None applies, since it gives no value."}}, "run_times": {"this_property": ["The learned potential PET-OMat, first guess at the structure, which DFT may not use (8 atoms): 14 s on 4 vCPUs (Intel Xeon).", "The learned potential PET-OMat, screening and relaxations of candidate slabs, 3 runs (at most 128 atoms): from 36 s (1 face) to 6.2 min (12 faces) on 16 vCPUs (AMD EPYC), summing to 8.3 min.", "r²SCAN relaxation in a fixed cell, 3 runs (cell with vacuum): from 49 s (24 atoms, 6 k-points, 5 steps) to 71 s (48 atoms, 6 k-points, 6 steps) on 4 vCPUs, summing to 3.0 min.", "r²SCAN relaxation in a fixed cell, 3 runs (cell with vacuum): from 21 s (40 atoms, 6 k-points, 5 steps) to 50 s (64 atoms, 6 k-points, 6 steps) on 16 vCPUs (AMD EPYC), summing to 97 s.", "r²SCAN single point, 10 runs: from 5 s (8 atoms, 54 k-points) to 47 s (24 atoms, 9 k-points, cell with vacuum) on 4 vCPUs, summing to 4.5 min.", "r²SCAN single point (64 atoms, 6 k-points, cell with vacuum): 25 s on 16 vCPUs (AMD EPYC).", "r²SCAN single point with band energies, 3 runs (cell with vacuum): from 19 s (40 atoms, 9 k-points, bands at 16 k-points) to 85 s (64 atoms, 6 k-points, bands at 14 k-points) on 16 vCPUs (AMD EPYC), summing to 2.2 min.", "r²SCAN single point with band energies, 2 runs (8 atoms, bands at 1 k-point): 8 s (45 k-points) and 10 s (96 k-points) on 4 vCPUs (AMD EPYC).", "HSE06 single point (8 atoms, 96 k-points): 20 s on 16 vCPUs (AMD EPYC).", "HSE06 single point, 2 runs (24 atoms, 4 k-points, cell with vacuum): 19 to 23 s each on 16 vCPUs (AMD EPYC).", "Together these used 4.2 vCPU-hours.", "These runs were for 3 cuts of its faces together."]}}